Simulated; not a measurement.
{"formula": "KNa7Pb2O7", "space_group": "P2_1/c", "property": "relaxed structure and formation energy", "method": {"name": "r²SCAN", "program": "dft", "known_error": "On oxides and halides in our tests, it missed measured formation enthalpies by 0.07 eV per atom and volumes by 1% on average. Its competing phases and elements may have used any of our builds. Put on one zero, their energies agreed within 0.13 meV per atom in nine of ten, but about one magnetic run in fifty ended in another state."}, "notes": ["A learned potential took the relaxation's first steps, and DFT finished it. No distortion of lower symmetry was looked for, except any that an order of spins or orbitals brings, so the crystal may be unstable against one.", "The values with spin–orbit coupling rest on a further run, with no atom moved. All the others leave it out. In our tests on four compounds of Pb, formation energies lay 0.12 eV per atom below measured enthalpies on average without the coupling, and 0.03 below with it.", "The hull is built from a list of measured and predicted phases of these elements, in the same method. Most of those were relaxed by a learned potential and then loosely by DFT, which in a few left the potential's cell as it was.", "Without spin–orbit coupling, which lowers free atoms of Tl, Pb, Bi and Po, the cohesive energy is too high.", "A label such as Na1 counts that element's sites, in the structure's order.", "The formation energy is relative to bcc K, bcc Na, fcc Pb and O₂ molecules.", "Our list of phases has no other structure of this formula, so none was compared.", "The gap in r²SCAN is typically 20 to 30% too narrow, by our tests."], "structure": {"cell": {"a": 17.522, "b": 5.929, "c": 10.601, "beta": 90.34}, "sites": [["K", "4e", 0.0362, 0.0178, 0.3605], ["Na", "4e", 0.0793, 0.0586, 0.0703], ["Na", "4e", 0.2059, 0.0978, 0.4092], ["Na", "4e", 0.2461, 0.6432, 0.542], ["Na", "4e", 0.3055, 0.1799, 0.6672], ["Na", "4e", 0.3218, 0.7148, 0.7944], ["Na", "4e", 0.3641, 0.1662, 0.9209], ["Na", "4e", 0.4711, 0.1696, 0.1865], ["Pb", "4e", 0.1425, 0.5664, 0.2492], ["Pb", "4e", 0.4225, 0.686, 0.0593], ["O", "4e", 0.0469, 0.516, 0.3611], ["O", "4e", 0.1182, 0.0654, 0.5717], ["O", "4e", 0.1665, 0.5916, 0.7215], ["O", "4e", 0.2401, 0.0449, 0.8452], ["O", "4e", 0.3191, 0.5287, 0.9852], ["O", "4e", 0.3613, 0.5117, 0.6191], ["O", "4e", 0.4165, 0.5123, 0.242]], "relaxed_in": "r²SCAN", "before_relaxation": {"source": "a calculated one from the Materials Project", "space_group": "P2_1/c", "cell": {"a": 17.821, "b": 6.041, "c": 10.757, "beta": 90.34}, "sites": [["K", "4e", 0.0363, 0.016, 0.36], ["Na", "4e", 0.0802, 0.0589, 0.0702], ["Na", "4e", 0.2065, 0.0983, 0.4099], ["Na", "4e", 0.2466, 0.6459, 0.5423], ["Na", "4e", 0.3055, 0.1806, 0.6669], ["Na", "4e", 0.3226, 0.7138, 0.7946], ["Na", "4e", 0.3643, 0.164, 0.9214], ["Na", "4e", 0.4708, 0.1695, 0.1867], ["Pb", "4e", 0.1425, 0.566, 0.2498], ["Pb", "4e", 0.4222, 0.6834, 0.0599], ["O", "4e", 0.0471, 0.5143, 0.3612], ["O", "4e", 0.1185, 0.0666, 0.5727], ["O", "4e", 0.1666, 0.5941, 0.7218], ["O", "4e", 0.24, 0.0453, 0.8454], ["O", "4e", 0.3199, 0.5259, 0.9841], ["O", "4e", 0.3619, 0.5131, 0.6182], ["O", "4e", 0.4172, 0.5111, 0.2429]]}}, "values": {"formation_energy_eV_per_atom": -1.431, "energy_above_hull_meV_per_atom": 2, "cohesive_energy_eV_per_atom": 3.43, "band_gap_eV": 1.11, "gap_is_direct": true, "least_direct_gap_eV": 1.11, "density_g_per_cm3": 4.38, "volume_Å3_per_atom": 16.2, "magnetic_order": "none", "formation_energy_with_spin_orbit_eV_per_atom": -1.411, "band_gap_with_spin_orbit_eV": 1.1, "least_direct_gap_with_spin_orbit_eV": 1.1, "dimensions_of_bonding": 3, "is_polar": false, "nearest_neighbours_Å": {"Pb–O": 2.08, "Na–O": 2.26, "K–O": 2.67}, "neighbours": {"K": "6 O at 2.67 to 2.98 Å [KO₆ octahedron, uneven bonds, angles 74 to 108°]", "Na1 and Na3": "4 O at 2.31 to 2.41 Å [NaO₄, with angles of 84 to 136°]", "Na2 and Na4": "4 O at 2.26 to 2.39 Å [NaO₄, with angles of 86 to 134°]", "Na5": "5 O (4 at 2.30 to 2.49 and 1 at 2.92 Å) [NaO₅ square pyramid]", "Na6": "4 O at 2.35 to 2.42 Å [NaO₄, with angles of 87 to 140°]", "Na7": "3 O (1 at 2.30, 1 at 2.31 and 1 at 2.32 Å) [NaO₃, with angles of 98, 128 and 129°]", "Pb1": "4 O (2 at 2.08 and 2 at 2.09 Å) [PbO₄ tetrahedron, angles 102 to 119°]", "Pb2": "3 O (2 at 2.18 and 1 at 2.20 Å) [PbO₃ trigonal pyramid]", "O1": "1 Pb at 2.08 Å, 2 Na at 2.33 and 2.34 Å and 3 K (1 at 2.76, 1 at 2.96 and 1 at 2.98 Å)", "O2": "1 Pb at 2.08 Å, 2 Na at 2.32 and 2.33 Å and 2 K at 2.67 and 2.85 Å", "O3": "1 Pb at 2.09 Å, 4 Na (2 at 2.38, 1 at 2.39 and 1 at 2.92 Å) and 1 K at 2.80 Å", "O4, O5, O6 and O7": "1 Pb at 2.09 to 2.20 Å and 5 Na at 2.26 to 2.49 Å"}, "shortest_distances_of_other_pairs_Å": {"Na–Na": 2.87, "K–Na": 3.05, "Na–Pb": 3.12, "K–K": 3.23, "K–Pb": 3.35, "Pb–Pb": 3.72}, "lowest_mixture_of_other_formulas": [{"formula": "Na6PbO5", "space_group": "I4mm", "share_of_atoms": 0.529, "formation_energy_eV_per_atom": -1.433, "structure_is_from": "the Materials Project"}, {"formula": "Na6Pb2O5", "space_group": "P-1", "share_of_atoms": 0.255, "formation_energy_eV_per_atom": -1.433, "structure_is_by_analogy": true}, {"formula": "K6Pb2O5", "space_group": "P-1", "share_of_atoms": 0.128, "formation_energy_eV_per_atom": -1.393, "structure_is_from": "the Materials Project"}, {"formula": "Na2PbO3", "space_group": "C2/c", "share_of_atoms": 0.088, "formation_energy_eV_per_atom": -1.494, "structure_is_from": "the Materials Project"}], "energy_above_that_mixture_meV_per_atom": 2}, "notes_on_the_results": {"notes": ["Through its 3 to 5 O, each Na shares edges with 1 to 5 Na and 0 to 2 Pb, and corners with 4 to 10 Na (Na–O–Na 84 to 175°) and 1 to 4 Pb. Through its 4 O, Pb1 shares an edge with 1 Na, and corners with 11 Na. Through its 3 O, Pb2 shares edges with 3 Na, and corners with 9 Na. That count leaves out K.", "The relaxed crystal is itself among the listed phases, one from the Materials Project, and the Materials Project or the COD lists a sample in its space group.", "No moments survive from a start with parallel spins.", "The band gap is direct, at Γ. The valence bands are as high at the zone-boundary point k = (0.5, 0, 0), to within 0.01 eV. Here k is in the reciprocal axes of the conventional cell."]}, "run_times": {"relaxation_and_ground_state": ["The learned potential PET-MAD, first guess at the structure, which DFT may not use (68 atoms): 14 s on 4 vCPUs (AMD EPYC).", "r²SCAN single point, 3 runs (68 atoms): from 10 s (6 k-points) to 49 s (40 k-points) on 16 vCPUs, summing to 89 s.", "r²SCAN relaxation (68 atoms, 12 k-points, 6 steps): 33 s on 16 vCPUs (AMD EPYC).", "r²SCAN single point with band energies, 2 runs (68 atoms, 12 k-points): 30 s (bands at 45 k-points) and 51 s (bands at 10 k-points) on 16 vCPUs.", "r²SCAN+SOC single point with band energies (68 atoms, 6 k-points, bands at 12 k-points): 50 s on 16 vCPUs (AMD EPYC).", "Together these used 68 vCPU-minutes."]}}